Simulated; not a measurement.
{"formula": "AcFe3(BO3)4", "space_group": "R32", "property": "effective masses", "method": {"name": "r²SCAN+U without spin–orbit coupling or phonons, as the bare bands' conductivity masses, averaged over each edge's carriers at 300 K", "program": "The DFT code and BoltzTraP2 26.3.1", "known_error": "We have no test on magnets or on bands as narrow as its electrons', whose masses depend strongly on the functional and the U, and whose real carriers often hop as small polarons."}, "notes": ["A carrier's mass is the harmonic mean over directions.", "The distance to the next band is the least at one k-point, among the states within 0.1 eV of the edge.", "The moments are held in their order, which a real crystal may have lost at 300 K. Another order, even of nearly the same energy, can halve or double a heavy mass.", "Values are capped at 50 mₑ. A heavier mass is only rough, and the interpolation's noise can make it far too light.", "These masses can depend strongly on the U, and with the same U two codes differed by a quarter in one of our tests. Real carriers in such a crystal may hop as small polarons, which are left out.", "The remaining notes are on the crystal's structure and ground state.", "In our tests on oxides, the gap in r²SCAN with a U missed measured ones by 0.5 eV on average, and was about as often too wide as too narrow.", "r²SCAN+U can choose the wrong magnetic order, or give one to a crystal that really has none."], "values": {"electron_mass_mₑ": "over 50", "electron_masses_by_direction_mₑ": {"in the ab plane": 50, "along c": "over 50"}, "electron_density_of_states_mass_mₑ": 27, "effective_density_of_conduction_states_at_300_K_per_cm3": 3.5e+21, "distance_to_the_next_conduction_band_of_its_spin_eV": 0.0, "hole_mass_mₑ": 3.0, "hole_masses_by_direction_mₑ": {"in the ab plane": 2.4, "along c": 5.3}, "hole_density_of_states_mass_mₑ": 3.0, "effective_density_of_valence_states_at_300_K_per_cm3": 1.3e+20, "distance_to_the_next_valence_band_of_its_spin_eV": 0.28}, "structure": {"cell": {"a": 9.691, "c": 7.766}, "sites": [["Fe", "9d", 0.5517, 0, 0], ["Ac", "3a", 0, 0, 0], ["B", "3b", 0, 0, 0.5], ["B", "9e", 0.4435, 0, 0.5], ["O", "9e", 0.5868, 0, 0.5], ["O", "9e", 0.8567, 0, 0.5], ["O", "18f", 0.0274, 0.2198, 0.1918]], "relaxed_in": "r²SCAN+U (U = 2.5 eV on Fe)", "starting_structure": "a calculated one from the Alexandria database"}, "ground_state": {"method": "r²SCAN+U", "program": "dft", "energy_above_hull_meV_per_atom": 29, "magnetic_order": "antiferromagnetic"}, "notes_on_the_results": {"notes": ["Electrons: 49.8 mₑ in the ab plane and 110 along c, with a harmonic mean of 61. Their density-of-states mass, with all bands and valleys, is 27.1 mₑ. At the edge's own wavevector, the next band of its spin lies 0.06 eV higher. Among the states within 0.1 eV of the edge, that vertical distance falls to zero.", "The magnetic cell is twice as large as the crystal's primitive cell. That folds the bands, so the next band can be the same one, brought from another wavevector."]}, "run_times": {"this_property": ["r²SCAN+U single point with band energies, 5 runs (40 atoms, 108 k-points, spin-polarised): from 98 s (bands at 24 k-points) to 14 min (bands at 320 k-points) on 16 vCPUs (Intel Xeon), summing to 35 min.", "BoltzTraP2, band interpolation and Boltzmann transport (40 atoms, 28 bands, 181 irreducible k-points): 7 s on 4 vCPUs (AMD EPYC).", "Together these used 9.4 vCPU-hours."]}}